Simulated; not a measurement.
{"formula": "LiCl", "space_group": "Fm-3m", "property": "the optical frequencies, with the atoms that move in each", "method": {"name": "lattice dynamics at Γ, starting from the crystal as relaxed in LDA", "program": "our DFT code", "run_in": "LDA", "as_run": ["Our DFT code calculated the vibrations at Γ by perturbation theory in LDA, for the relaxed crystal."], "in_general": "The harmonic frequencies at the zone centre of the primitive cell are calculated in the ground state's own method and magnetic order, for a metal or an insulator. They leave out the longitudinal shift, anharmonicity and the rest of the zone, so they can't show that a crystal is stable. Against 15 or more crystals' measurements, r²SCAN's and HSE06's highest frequency was typically 2 or 3% off, more if soft. Our DFT code gives the force constants, or VASP the forces on displaced atoms, from which our own scripts take them. The scripts impose the crystal's symmetry and the acoustic sum rule, and find the modes."}, "notes": ["Our DFT code calculated the vibrations at Γ by perturbation theory in LDA, for the relaxed crystal."], "structure": {"cell": {"a": 4.964}, "sites": [["Li", "4a", 0, 0, 0], ["Cl", "4b", 0.5, 0.5, 0.5]], "relaxed_in": "LDA", "starting_structure": "a measured one from the Crystallography Open Database"}, "values": {"lowest_optical_vibration_at_Γ_in_cm⁻¹": 228, "highest_vibration_at_Γ_without_the_longitudinal_shift_in_cm⁻¹": 228}, "notes_on_the_results": {"notes": ["Optical vibrations at Γ in cm⁻¹: 228 (×3). Its kinetic energy is 84% Li and 16% Cl. In a polar crystal these are the transverse frequencies.", "Each element's frequency in cm⁻¹, if one of its atoms moved in every primitive cell, all in step, with the other atoms held, as a root mean square over sites and directions: Li 209 and Cl 92. That leaves out the forces between an atom and its own copies, the nearest 3.5 Å away, so an atom that moved alone could be far faster. The root mean square of all the frequencies at Γ, with the three acoustic ones as zero, is 161 cm⁻¹."]}, "run_times": {"this_calculation": ["Our DFT code, LDA DFPT Γ-point phonons with their ground state (2 atoms, 7×7×7 k-mesh): 11 s on 4 vCPUs (Intel Xeon)."]}}